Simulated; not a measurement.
{"formula": "YCuP2", "space_group": "Fmm2", "property": "optical response and colour of a metal", "method": {"name": "r²SCAN", "program": "dft", "known_error": "In our tests on 21 metals, its reflectance near 633 nm missed the measured one by 4 percentage points in the median, but by 19 to 28 in copper, TiN and AuAl₂, and in an earlier test by 38 in VN."}, "notes": ["The spectrum is that of independent particles, without local fields or spin–orbit coupling. The free electrons' damping isn't calculated, but taken as 0.1 eV. The transitions between bands are smeared by 0.1 eV, and their lifetimes, which would smooth peaks and dips, are left out.", "A reflectance is a flat surface's at normal incidence, and the colour is that of its mirror reflection in daylight. They and ε are means over polarisations. The film is free-standing and has that mean ε, and the sunlight is AM1.5G. The sphere is far smaller than the wavelength, and a value for a range is a mean over photon energy. The dip is the lowest clear local minimum from 390 to 750 nm, and its place is only rough.", "r²SCAN puts the filled d bands of Cu too high, so any transitions from them begin too low, in a true metal by some tenths of an eV.", "The lowest plasmon is taken as the first energy at which ε₁ rises through zero with an ε₂ under 2, or under 5 if that zero is sharp. The strongest peak of energy loss can lie far higher. Over 8 eV ε₁ often grazes zero, so the plasmon can be many eV wide, and another zero could have counted. Its energy hasn't been tested against measurement."], "caution": "The crystal's structure or ground state is in some doubt; see the notes after the results.", "values": {"unscreened_plasma_energy_of_free_electrons_eV": 3.52, "least_unscreened_plasma_energy_over_polarisations_eV": 1.29, "polarisation_of_plasmon_and_onset": "along c", "lowest_plasmon_eV": 17.58, "interband_onset_eV": null, "reflectance_percent": {"450 nm": 45, "550 nm": 43, "633 nm": 40, "650 nm": 40}, "permittivity_at_633_nm": {"ε1": 10, "ε2": 11}, "dip_in_reflectance": {"wavelength_nm": 620, "reflectance_percent": 40}, "interband_ε2": {"0.5 eV": 5.5, "0.75 eV": 7.8, "1 eV": 10, "1.25 eV": 14, "1.5 eV": 14, "2 eV": 11, "3 eV": 15, "5 eV": 9.0}, "colour_CIELAB": {"L*": 71, "a*": -1, "b*": -3, "C*": 3}, "sunlight_absorbed_by_an_opaque_piece_percent": 55, "daylight_through_a_10_nm_film_percent": 31, "width_of_hyperbolic_range_eV": 0.59, "absorption_of_a_small_sphere_in_water_um2_per_um3": {"400 to 700 nm": 10, "700 to 1350 nm": 5.2}, "mean_interband_ε2_from_800_to_2500_nm": 10}, "structure": {"cell": {"a": 5.263, "b": 19.558, "c": 5.29}, "sites": [["Y", "8c", 0, 0.1171, 0], ["Cu", "8b", 0.25, 0.25, 0.2493], ["P", "8c", 0, 0.1737, 0.4998], ["P", "8d", 0.2137, 0, 0.2779]], "relaxed_in": "r²SCAN", "starting_structure": "a calculated one from the Alexandria database"}, "ground_state": {"method": "r²SCAN", "program": "dft", "energy_above_hull_meV_per_atom": 28, "magnetic_order": "none"}, "notes_on_the_results": {"notes": ["The free electrons' plasma energy is 3.52 eV (2.5 along a, 1.3 along b and 5.4 along c). The plasmon is given for light polarised along c, where the crystal conducts best. That polarisation's ε₁ first rises through zero at 1.18 eV, but with an ε₂ of 17 that is too damped to count as a plasmon. The lowest zero that is sharp, or has little loss, is the plasmon at 17.58 eV.", "Up to 8 eV, the mean ε₂ of the transitions between bands has local peaks of 14 at 1.3 eV, 16 at 2.9 eV and 16 at 3.8 eV. For light polarised along c, the ε₂ of the transitions between bands is already over 1 at 0.3 eV, the lowest energy that is looked at, so no onset is given. A clear window, in which it stays under 1 just above the plasmon, is looked for only where the plasmon lies under 5 eV.", "At 633 nm, depending on the polarisation, it reflects 41% along a, 38% along b and 42% along c, a contrast of 5 points by the unrounded values.", "The absorption of a small sphere of it in water has no strong, clear peak between 0.5 and 5 eV, but rises to 50 μm² per μm³ by 5 eV. The sphere's plasmon needs ε₁ near −3.5 and a small ε₂.", "From 0.33 eV to 0.92 eV the crystal is hyperbolic: ε₁ is negative for one polarisation and positive for another, and in both larger in size than ε₂. The loss matters least at 0.48 eV, where ε is −6.2 + 10i along a, 15 + 3.1i along b and −99 + 36i along c. Its lower end is set by the positive ε₁, and just beyond it ε is 5.5 + 5.6i along b. Its upper end is set by the negative ε₁, and just beyond it ε is −13 + 13i along c.", "The remaining notes are on the crystal's structure and ground state.", "Another structure of this formula, one built by analogy in space group Pnma, lies 16 meV per atom below the crystal."]}, "run_times": {"this_property": ["r²SCAN single point with independent-particle optics (8 atoms, 448 k-points, 112-point k-mesh for the optics, 92 bands, k·p interpolation between the k-points): 1.9 min on 4 vCPUs (AMD EPYC)."]}}